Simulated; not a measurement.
{"case": "Be in place of Al or Ga at the interface of AlAs on GaAs(001)", "method": "The results below are calculated by density functional theory, and not measured. Each follows the name of its functional. The learned potential PET-MAD relaxed 72 starting structures. From its lowest and displacements of the best, r²SCAN in our DFT code (PAW, 500 eV, Gaussian smearing of 0.1 eV) relaxed 18 to 0.02 eV/Å on a shifted 3×3 k-mesh, and gave the listed sites' values on 7×7. The cell keeps the clean superlattice's size. HSE06, also in our DFT code, ran on the whole cell at r²SCAN's structures. Its value is its difference from r²SCAN on 2×2, added to r²SCAN's. Taking that on 2×2 with another shift instead moves the energies and shifts that are given by up to 0.01 eV. Band edges are the bulk crystal's in the same functional, placed in the cell by the potential at its atoms. For the lower density, only each region's lowest site, and any undistorted rival of a distorted one, were relaxed again by r²SCAN in a wider cell, with spin where they had it and values on 4×4. The meshes leave a change of under about 0.03 eV between the densities unresolved. A site has spin only where a moment is given. Nothing has spin–orbit coupling.", "check_against_measurements": "Eight partition energies, of B, P and As between Si or Ge and SiGe and of Be and Zn at junctions on GaAs and InP, were compared with values worked out from measured concentrations, after scaling to the measured alloy where that differed. r²SCAN had the preferred side right in all eight and missed them by 0.05 eV (root mean square), and HSE06 by 0.07 eV, against 0.12 eV for guessing no preference. Arsenic was tested only against Ge, and the values on Si are means over two ordered alloys, of which that with 25% Ge gave P no preference. No measurement tested the segregation energies to the interface itself, the shifts, the offsets, any interstitial, any other dopant or host, or any other sort of junction.", "numerical_checks": "In 13 cases at such junctions, r²SCAN single points in VASP came within 0.02 eV of our DFT code's for one segregation energy each and any shift, and a finer k-mesh moved those by up to 0.02 eV. A longer search found no lower site for that energy. In eight more, with Li, Na, Cu, Br, Tl, Pb, Sc and Cd, r²SCAN in VASP came within 0.03 eV.", "limits": "This is one ordered interface at 0 K, with one dopant atom in each cell. It has no steps, dislocations, vacancies, clusters or second phases, which can dominate a real sample, and nothing tests whether so much of the dopant would dissolve.", "interface": "Calculated figures here are r²SCAN's, unless another method is named. The cell is a coherent (001) superlattice of 28 Å of GaAs and 28 Å of AlAs, in the zinc-blende structure, at r²SCAN's lattice constant of GaAs (a = 5.667 Å). The AlAs is compressed by 0.2% in the plane. The two crystals share a plane of As at each interface, which is counted with the crystal below it. The atoms and the period were relaxed in r²SCAN from the ideal lattice's sites. No intermixed or stepped interface was tried, and there are no dislocations.", "definitions": "The segregation energy is that of the cell with Be on the lowest site found at the interface, less that with it on the lowest found in one side's interior, both in place of Al or Ga. It is negative where the dopant prefers the interface, which reaches from about 4.5 Å under the boundary to 3.6 Å over it. The boundary is the height at which GaAs, below, meets AlAs. The energies in sites count from that lowest site at the interface. Every cell is neutral and has one dopant, so in an interior too the dopants form a sheet. Its carriers can pass to the other side, 1 to 2 nm away, so that reference isn't a bulk crystal's at a set Fermi level. The shift is the rise that the dopant gives to the bands of AlAs against those of GaAs, from the electrostatic potential at each side's deep atoms, followed along its slope to the boundary. Only one of the cell's two interfaces is doped. An offset is the edge of AlAs less that of GaAs. Sites that replace different atoms are compared at the chemical potentials that the crystals GaAs and AlAs set. It wasn't tried in place of As or as an interstitial, where it may lie lower.", "dopant_density_in_1e14_per_cm2": 1.56, "segregation_energy_eV": {"from the interior of GaAs": {"r2SCAN": 0.06, "HSE06": 0.06}, "from the interior of AlAs": {"r2SCAN": -0.34, "HSE06": -0.34}}, "band_offset_shift_eV": {"r2SCAN": null, "HSE06": null}, "lowest_site_at_the_interface": {"relaxed_in": "r2SCAN", "place": "the fourth atomic layer of GaAs", "sort": "in place of Ga", "height_over_the_boundary_A": -4.3, "neighbours": "4 As at 2.29 to 2.30 Å", "replaces_atom": 65}, "partition_energy_eV": {"inside AlAs less inside GaAs": {"r2SCAN": 0.39, "HSE06": 0.39}}, "band_offsets_eV": {"r2SCAN": {"clean": {"valence": -0.5, "conduction": 0.34}}, "HSE06": {"clean": {"valence": -0.5, "conduction": 0.22}}}, "at_a_lower_density_in_r2SCAN": {"dopant_density_in_1e14_per_cm2": 0.78, "segregation_energy_eV": {"from the interior of GaAs": 0.05, "from the interior of AlAs": -0.32}, "band_offset_shift_eV": null, "neighbours_at_the_interface": "4 As at 2.29 to 2.30 Å"}, "sites": [{"relaxed_in": "r2SCAN", "place": "the interior of GaAs", "sort": "in place of Ga", "height_over_the_boundary_A": -15.6, "neighbours": "4 As at 2.29 to 2.30 Å", "replaces_atom": 33, "counts_as_the_interface": false, "energy_eV": {"r2SCAN": -0.06, "HSE06": -0.06}}, {"relaxed_in": "r2SCAN", "place": "the eighth atomic layer of GaAs", "sort": "in place of Ga", "height_over_the_boundary_A": -9.9, "neighbours": "4 As at 2.29 Å", "replaces_atom": 49, "counts_as_the_interface": false, "energy_eV": {"r2SCAN": -0.05}}, {"relaxed_in": "r2SCAN", "place": "the fourth atomic layer of GaAs", "sort": "in place of Ga", "height_over_the_boundary_A": -4.3, "neighbours": "4 As at 2.29 to 2.30 Å", "replaces_atom": 65, "counts_as_the_interface": true, "energy_eV": {"r2SCAN": 0.0, "HSE06": 0.0}, "band_offset_shift_eV": {"r2SCAN": null, "HSE06": null}}, {"relaxed_in": "r2SCAN", "place": "the second atomic layer of GaAs", "sort": "in place of Ga", "height_over_the_boundary_A": -1.4, "neighbours": "4 As at 2.29 to 2.30 Å", "replaces_atom": 73, "counts_as_the_interface": true, "energy_eV": {"r2SCAN": 0.06, "HSE06": 0.07}, "band_offset_shift_eV": {"r2SCAN": null, "HSE06": null}}, {"relaxed_in": "r2SCAN", "place": "the first atomic layer of AlAs", "sort": "in place of Al", "height_over_the_boundary_A": 1.4, "neighbours": "4 As at 2.30 Å", "replaces_atom": 81, "counts_as_the_interface": true, "energy_eV": {"r2SCAN": 0.13}, "band_offset_shift_eV": {"r2SCAN": null}}, {"relaxed_in": "r2SCAN", "place": "the interior of AlAs", "sort": "in place of Al", "height_over_the_boundary_A": 12.8, "neighbours": "4 As at 2.30 to 2.31 Å", "replaces_atom": 113, "counts_as_the_interface": false, "energy_eV": {"r2SCAN": 0.34, "HSE06": 0.34}}], "change_in_an_electrons_potential_energy": {"about": "In r²SCAN, with the dopant on that lowest site: the median over the other atoms in slices of 4 Å, against the deep atoms of GaAs.", "height_over_the_boundary_A": [-25, -22, -18, -14, -10, -6, -2, 1, 6, 10, 14, 18, 22, 26, 28], "eV": [-0.03, -0.04, -0.04, -0.02, 0.08, 0.25, 0.33, 0.24, 0.17, 0.13, 0.09, 0.06, 0.03, 0.0, -0.02]}, "why_null": ["For r²SCAN's shift, HSE06's shift, the lower density's shift and a shift in sites: the doped cell has a partly filled band or bent bands, so that the shift depends on where it's read."], "structures": {"about": "Cartesian positions in Å, both relaxed in r²SCAN. The doped one has the lowest site at the interface, and began from PET-MAD's relaxed structure. Atoms count from 1.", "cell": [[8.0147, 0.0, 0.0], [0.0, 8.0147, 0.0], [0.0, 0.0, 56.7718]], "boundary_z": 27.62, "clean": ["Ga -0.001 -0.002 0.704", "Ga -0.001 4.006 0.704", "Ga 4.006 -0.002 0.704", "Ga 4.007 4.006 0.704", "As 2.003 -0.002 2.121", "As 2.003 4.005 2.121", "As 6.010 -0.002 2.120", "As 6.010 4.005 2.121", "Ga 2.002 2.001 3.537", "Ga 2.002 6.009 3.536", "Ga 6.009 2.002 3.537", "Ga 6.010 6.009 3.536", "As -0.002 2.002 4.952", "As -0.002 6.009 4.953", "As 4.005 2.003 4.953", "As 4.006 6.010 4.952", "Ga -0.002 -0.002 6.369", "Ga -0.003 4.005 6.369", "Ga 4.004 -0.001 6.369", "Ga 4.004 4.007 6.369", "As 2.001 0.000 7.786", "As 2.001 4.007 7.786", "As 6.008 0.000 7.785", "As 6.008 4.008 7.785", "Ga 1.999 2.004 9.203", "Ga 2.000 6.011 9.202", "Ga 6.006 2.004 9.202", "Ga 6.007 6.011 9.202", "As -0.005 2.006 10.618", "As -0.004 6.013 10.618", "As 4.003 2.006 10.619", "As 4.004 6.014 10.618", "Ga -0.006 0.002 12.034", "Ga -0.006 4.010 12.035", "Ga 4.001 0.003 12.035", "Ga 4.001 4.011 12.035", "As 1.997 0.006 13.452", "As 1.998 4.013 13.452", "As 6.005 0.006 13.451", "As 6.005 4.013 13.451", "Ga 1.996 2.009 14.869", "Ga 1.997 6.017 14.868", "Ga 6.003 2.010 14.867", "Ga 6.005 6.017 14.868", "As -0.009 2.012 16.284", "As -0.007 6.018 16.284", "As 4.000 2.010 16.284", "As 4.001 6.019 16.284", "Ga -0.007 0.007 17.700", "Ga -0.007 4.015 17.701", "Ga 4.000 0.007 17.702", "Ga 4.000 4.014 17.700", "As 1.996 0.008 19.118", "As 1.997 4.015 19.118", "As 6.005 0.008 19.117", "As 6.003 4.016 19.117", "Ga 1.999 2.011 20.534", "Ga 1.999 6.019 20.534", "Ga 6.005 2.012 20.533", "Ga 6.006 6.020 20.534", "As -0.005 2.010 21.950", "As -0.005 6.018 21.950", "As 4.003 2.010 21.950", "As 4.003 6.017 21.951", "Ga -0.002 0.006 23.367", "Ga -0.002 4.014 23.366", "Ga 4.005 0.006 23.367", "Ga 4.005 4.013 23.367", "As 2.002 0.004 24.782", "As 2.001 4.011 24.782", "As 6.009 0.003 24.782", "As 6.009 4.012 24.782", "Ga 2.006 2.007 26.199", "Ga 2.006 6.014 26.198", "Ga 6.014 2.007 26.198", "Ga 6.013 6.014 26.199", "As 0.002 2.005 27.621", "As 0.003 6.012 27.620", "As 4.010 2.005 27.621", "As 4.009 6.013 27.621", "Al 0.005 0.001 29.037", "Al 0.005 4.009 29.037", "Al 4.012 0.001 29.038", "Al 4.012 4.008 29.037", "As 2.008 -0.002 30.459", "As 2.008 4.005 30.459", "As 6.016 -0.002 30.459", "As 6.016 4.006 30.459", "Al 2.010 2.001 31.881", "Al 2.010 6.008 31.881", "Al 6.017 2.002 31.881", "Al 6.017 6.009 31.881", "As 0.006 2.000 33.304", "As 0.006 6.007 33.303", "As 4.014 1.999 33.304", "As 4.014 6.007 33.304", "Al 0.007 -0.004 34.725", "Al 0.006 4.004 34.726", "Al 4.014 -0.004 34.726", "Al 4.013 4.003 34.726", "As 2.010 -0.005 36.148", "As 2.010 4.002 36.148", "As 6.018 -0.005 36.148", "As 6.017 4.002 36.148", "Al 2.009 1.999 37.570", "Al 2.009 6.006 37.570", "Al 6.017 1.998 37.570", "Al 6.016 6.006 37.570", "As 0.005 1.999 38.992", "As 0.005 6.006 38.992", "As 4.013 1.999 38.992", "As 4.012 6.006 38.992", "Al 0.003 -0.005 40.415", "Al 0.003 4.003 40.414", "Al 4.011 -0.005 40.414", "Al 4.011 4.002 40.414", "As 2.007 -0.004 41.837", "As 2.007 4.003 41.836", "As 6.014 -0.004 41.837", "As 6.014 4.003 41.836", "Al 2.005 1.999 43.259", "Al 2.005 6.006 43.259", "Al 6.012 2.000 43.259", "Al 6.012 6.007 43.259", "As 0.001 2.001 44.681", "As 0.001 6.008 44.681", "As 4.009 2.000 44.681", "As 4.009 6.008 44.681", "Al -0.001 -0.003 46.103", "Al -0.001 4.005 46.103", "Al 4.007 -0.003 46.103", "Al 4.007 4.004 46.103", "As 2.002 -0.001 47.525", "As 2.003 4.005 47.525", "As 6.011 -0.002 47.526", "As 6.010 4.006 47.525", "Al 2.002 2.002 48.948", "Al 2.002 6.009 48.947", "Al 6.009 2.002 48.948", "Al 6.010 6.010 48.948", "As -0.002 2.003 50.370", "As -0.001 6.010 50.370", "As 4.006 2.003 50.370", "As 4.006 6.010 50.370", "Al -0.001 -0.001 51.793", "Al -0.001 4.007 51.792", "Al 4.006 -0.001 51.792", "Al 4.006 4.007 51.792", "As 2.002 -0.001 53.215", "As 2.002 4.007 53.215", "As 6.009 -0.001 53.215", "As 6.010 4.006 53.215", "Al 2.002 2.003 54.637", "Al 2.002 6.010 54.637", "Al 6.010 2.003 54.637", "Al 6.010 6.010 54.637", "As -0.002 2.002 56.054", "As -0.001 6.009 56.054", "As 4.006 2.002 56.054", "As 4.006 6.010 56.054"], "doped": ["Ga 0.000 0.000 0.714", "Ga 0.000 4.007 0.714", "Ga 4.007 0.000 0.714", "Ga 4.007 4.007 0.714", "As 2.003 0.001 2.136", "As 2.003 4.008 2.136", "As 6.010 0.001 2.136", "As 6.010 4.008 2.136", "Ga 2.004 2.005 3.554", "Ga 2.004 6.012 3.554", "Ga 6.011 2.005 3.554", "Ga 6.011 6.012 3.554", "As 0.000 2.006 4.976", "As 0.000 6.013 4.976", "As 4.007 2.006 4.976", "As 4.007 6.013 4.976", "Ga 0.000 0.002 6.395", "Ga 0.000 4.009 6.396", "Ga 4.008 0.002 6.396", "Ga 4.008 4.009 6.396", "As 2.004 0.003 7.817", "As 2.003 4.010 7.818", "As 6.012 0.003 7.817", "As 6.012 4.010 7.818", "Ga 2.004 2.006 9.238", "Ga 2.004 6.014 9.238", "Ga 6.012 2.006 9.238", "Ga 6.012 6.014 9.238", "As 0.000 2.006 10.660", "As 0.000 6.015 10.660", "As 4.008 2.006 10.658", "As 4.008 6.015 10.658", "Ga 0.000 0.003 12.085", "Ga 0.000 4.010 12.080", "Ga 4.008 0.003 12.080", "Ga 4.008 4.011 12.078", "As 2.006 0.003 13.503", "As 2.005 4.011 13.498", "As 6.009 0.004 13.503", "As 6.010 4.011 13.498", "Ga 2.007 2.009 14.925", "Ga 2.006 6.012 14.925", "Ga 6.008 2.010 14.925", "Ga 6.008 6.012 14.925", "As 0.000 2.009 16.335", "As 0.000 6.012 16.335", "As 4.008 2.013 16.347", "As 4.007 6.008 16.347", "Ga 0.000 0.003 17.758", "Ga 0.000 4.010 17.765", "Ga 4.007 0.003 17.765", "Ga 4.008 4.010 17.790", "As 2.001 0.001 19.167", "As 1.991 4.009 19.188", "As 6.014 0.002 19.167", "As 6.023 4.009 19.189", "Ga 1.962 1.997 20.611", "Ga 1.961 6.020 20.612", "Ga 6.052 1.997 20.612", "Ga 6.051 6.022 20.612", "As 0.000 1.892 22.059", "As -0.001 6.125 22.059", "As 4.007 1.993 21.964", "As 4.006 6.025 21.964", "Be -0.001 0.001 23.363", "Ga -0.001 4.008 23.314", "Ga 4.006 0.002 23.422", "Ga 4.006 4.009 23.365", "As 1.887 0.000 24.662", "As 1.991 4.006 24.758", "As 6.124 0.001 24.662", "As 6.021 4.009 24.758", "Ga 1.994 1.960 26.122", "Ga 1.992 6.052 26.120", "Ga 6.018 1.963 26.121", "Ga 6.015 6.055 26.122", "As -0.002 2.000 27.565", "As -0.003 6.014 27.564", "As 4.006 1.992 27.544", "As 4.003 6.023 27.543", "Al -0.003 -0.001 28.980", "Al -0.004 4.007 28.973", "Al 4.004 -0.001 28.973", "Al 4.004 4.007 28.950", "As 2.002 -0.002 30.406", "As 2.006 4.006 30.395", "As 6.005 -0.001 30.406", "As 6.001 4.006 30.395", "Al 2.002 2.005 31.824", "Al 2.002 6.007 31.824", "Al 6.005 2.005 31.824", "Al 6.005 6.007 31.824", "As -0.004 2.004 33.251", "As -0.004 6.007 33.251", "As 4.004 2.003 33.255", "As 4.003 6.008 33.256", "Al -0.003 -0.002 34.674", "Al -0.004 4.005 34.678", "Al 4.004 -0.002 34.678", "Al 4.004 4.005 34.680", "As 1.999 -0.002 36.104", "As 1.999 4.005 36.106", "As 6.009 -0.002 36.104", "As 6.008 4.005 36.107", "Al 2.000 2.001 37.529", "Al 2.000 6.009 37.529", "Al 6.008 2.001 37.529", "Al 6.009 6.009 37.529", "As -0.003 2.001 38.958", "As -0.003 6.009 38.958", "As 4.004 2.001 38.957", "As 4.004 6.009 38.957", "Al -0.003 -0.002 40.382", "Al -0.003 4.005 40.381", "Al 4.005 -0.002 40.381", "Al 4.005 4.005 40.380", "As 2.001 -0.002 41.809", "As 2.001 4.005 41.809", "As 6.008 -0.002 41.809", "As 6.008 4.005 41.809", "Al 2.001 2.001 43.233", "Al 2.002 6.008 43.233", "Al 6.009 2.001 43.233", "Al 6.009 6.008 43.233", "As -0.002 2.001 44.661", "As -0.002 6.009 44.661", "As 4.005 2.002 44.661", "As 4.005 6.009 44.661", "Al -0.002 -0.002 46.085", "Al -0.002 4.005 46.085", "Al 4.005 -0.002 46.085", "Al 4.005 4.005 46.085", "As 2.002 -0.002 47.512", "As 2.002 4.005 47.512", "As 6.009 -0.002 47.512", "As 6.009 4.005 47.512", "Al 2.002 2.002 48.936", "Al 2.002 6.009 48.936", "Al 6.009 2.002 48.936", "Al 6.009 6.009 48.936", "As -0.002 2.002 50.364", "As -0.002 6.010 50.364", "As 4.006 2.002 50.364", "As 4.006 6.010 50.364", "Al -0.001 -0.001 51.788", "Al -0.001 4.006 51.788", "Al 4.006 -0.001 51.788", "Al 4.006 4.006 51.788", "As 2.002 -0.001 53.216", "As 2.002 4.007 53.216", "As 6.010 -0.001 53.216", "As 6.010 4.007 53.216", "Al 2.003 2.003 54.639", "Al 2.003 6.010 54.639", "Al 6.010 2.003 54.639", "Al 6.010 6.010 54.639", "As -0.001 2.004 56.062", "As -0.001 6.011 56.062", "As 4.006 2.004 56.061", "As 4.006 6.011 56.061"]}, "run_times": ["r²SCAN relaxation in our DFT code, 19 runs (160 atoms): 205 to 744 s each on 16 vCPUs (AMD EPYC).", "search of the dopant's sites with the learned potential PET-MAD (160 atoms): 116 s on 16 vCPUs (Intel Xeon).", "r²SCAN single point in our DFT code, 18 runs (2 to 160 atoms): 5 to 503 s each on 16 vCPUs (AMD EPYC).", "r²SCAN single point in our DFT code, 7 runs (160 atoms): 286 to 814 s each on 32 vCPUs (AMD EPYC).", "HSE06 single point in our DFT code (160 atoms): 223 s on 60 vCPUs (Intel Xeon).", "HSE06 single point in our DFT code, 9 runs (160 atoms): 146 to 364 s each on 32 vCPUs (AMD EPYC).", "HSE06 single point in our DFT code, 2 runs (2 atoms): 8 to 9 s each on 16 vCPUs (AMD EPYC).", "r²SCAN relaxation in our DFT code, 4 runs (320 atoms): 137 to 351 s each on 32 vCPUs (AMD EPYC).", "r²SCAN single point in our DFT code, 4 runs (320 atoms): 325 to 671 s each on 60 vCPUs (Intel Xeon).", "r²SCAN band edges of a bulk crystal in our DFT code, 4 runs (2 atoms): 2 to 7 s each on 16 vCPUs (AMD EPYC).", "HSE06 band edges of a bulk crystal in our DFT code, 2 runs (2 atoms): 8 to 9 s each on 16 vCPUs (AMD EPYC)."]}